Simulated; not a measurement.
{"formula": "La2RuIrGe4", "space_group": "Amm2", "property": "Bader charges", "method": {"name": "r²SCAN, with Bader's analysis of the density", "program": "our DFT code", "known_error": "In our tests on over 100 crystals, our DFT code's and VASP's mean charges of an element differed by 0.01 e in the median, and by about 0.3 e at most, in perchlorates, where our DFT code's match a calculation with all the electrons."}, "notes": ["Sites are numbered by element in the order of the structure's list, and are given only where an element's atoms differ by 0.05 e or more.", "A Bader charge is not an oxidation state: in a salt it's usually smaller, and in an alloy it also counts how the atoms share the space.", "Our own script averages the atoms' charges, and gives any maximum of the density on a bond between two like atoms of a non-metal or metalloid to those atoms.", "Electrons between the atoms, as in an electride, count as an atom's unless the density has a maximum there.", "The values leave out spin–orbit coupling."], "structure": {"cell": {"a": 4.368, "b": 4.409, "c": 17.319}, "sites": [["La", "2a", 0, 0, 0], ["La", "2b", 0.5, 0, 0.2179], ["Ru", "2a", 0, 0, 0.7889], ["Ir", "2b", 0.5, 0, 0.4291], ["Ge", "2a", 0, 0, 0.3575], ["Ge", "2a", 0, 0, 0.6507], ["Ge", "2b", 0.5, 0, 0.5681], ["Ge", "2b", 0.5, 0, 0.8579]], "relaxed_in": "r²SCAN", "starting_structure": "a calculated one from the Open Quantum Materials Database"}, "values": {"mean_charges_e": {"La": 1.58, "Ru": -0.81, "Ir": -1.26, "Ge": -0.27}, "charges_of_unlike_sites_e": {"Ge1": 0.06, "Ge2": -0.65, "Ge3": -0.56, "Ge4": 0.06}, "mean_basin_volumes_Å3": {"La": 22.0, "Ru": 20.1, "Ir": 23.1, "Ge": 19.9}}, "ground_state": {"method": "r²SCAN", "program": "our DFT code", "energy_above_hull_meV_per_atom": 38, "magnetic_order": "none"}, "run_times": {"this_property": ["Our DFT code, r²SCAN single point with Bader charges (8 atoms, 512 k-points): 48 s on 4 vCPUs (AMD EPYC)."]}}